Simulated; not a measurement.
{"formula": "MgIr5Al4", "space_group": "P4/mmm", "property": "orbital make-up of the electronic states", "method": {"name": "r²SCAN, with Löwdin's projections of the states", "program": "our DFT code", "known_error": "In our tests on 61 crystals, our DFT code and VASP agreed within 0.05 eV on a centre and 1 point on a share nine times in ten, but another choice of orbitals often changes a share by 10 to 60% of itself, and typically moves a centre by 0.1 eV, or by 0.3 for an early metal's d and 0.7 for a metal's p."}, "notes": ["Our DFT code projects the states on free atoms' orbitals, made orthogonal by Löwdin's method, and our own script averages over energy, so counts and shares are approximate.", "A shell's centre is the mean energy of the middle 80% of its filled states, over all its element's atoms, and its marks are the means around their 10% and 90% points. Its count includes its share of the bonds, so a formally empty shell has one too.", "Energies are from the Fermi level, and states are counted down to −12 eV, or −17 for Al 3p. A shell may have gaps between its marks, so its centre is a mean and needn't be a level. Weight in a distant band can pull a mark far out, and the centre too.", "Densities of states are of both spins, and are converged to about 5%, except beside narrow peaks and in dips. Those at the Fermi level are averaged over about 0.1 eV, so beside a steep edge they take in its tail.", "The rest of the states lies in shells that aren't named, such as most elements' outer s, or in no orbital, as between the atoms. Most metals' empty p shells aren't projected on, so their neighbours' counts and shares take in part of that weight.", "These states are calculated without spin–orbit coupling, which would split Ir 5d."], "structure": {"cell": {"a": 3.003, "c": 15.118}, "sites": [["Mg", "1a", 0, 0, 0], ["Ir", "1d", 0.5, 0.5, 0.5], ["Ir", "2h", 0.5, 0.5, 0.1086], ["Ir", "2h", 0.5, 0.5, 0.3035], ["Al", "2g", 0, 0, 0.1994], ["Al", "2g", 0, 0, 0.4]], "relaxed_in": "r²SCAN", "starting_structure": "a calculated one from the Alexandria database"}, "values": {"filled_shells": {"Ir 5d": {"electrons_per_atom": 8.3, "centre_eV": -3.43, "lower_mark_eV": -6.1, "upper_mark_eV": -1.5}, "Al 3p": {"electrons_per_atom": 2.2, "centre_eV": -5.12, "lower_mark_eV": -8.9, "upper_mark_eV": -1.7}}, "states_at_the_fermi_level_per_eV_per_atom": 0.12, "mean_states_per_eV_per_atom_in_ranges_from_the_fermi_level": {"−1.5 to 0 eV": 0.36, "−0.3 to 0 eV": 0.14, "0 to 0.3 eV": 0.12, "0 to 1.5 eV": 0.3}, "shares_at_the_fermi_level_percent": {"Ir 5d": 58, "Al 3p": 20, "the rest": 22}, "states_at_the_fermi_level_per_eV_per_atom_of_its_element": {"Ir 5d": 0.14, "Al 3p": 0.061}}, "ground_state": {"method": "r²SCAN", "program": "our DFT code", "energy_above_hull_meV_per_atom": 16, "magnetic_order": "none"}, "notes_on_the_results": {"notes": ["Within 1.5 eV of the Fermi level the density of states, per eV and atom and averaged over about 0.1 eV, is highest (0.80) at the lower end of that range. Within 1.5 eV of the Fermi level it is lowest (0.11) at +0.25 eV."]}, "run_times": {"this_property": ["Our DFT code, r²SCAN single point with density of states (10 atoms, 432 k-points, 2,420-point k-mesh for the density of states): 16 s on 16 vCPUs (AMD EPYC)."]}}